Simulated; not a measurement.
{"material": "amorphous Zr₉₂Hf₈ oxide", "nominal_atomic_percent": {"Hf": 2.67, "O": 66.67, "Zr": 30.67}, "how_its_cells_were_made": "The learned potential PET-MAD-S 1.6 cooled 6 melts of about 100 atoms (starting temperature 3500 to 4200 K) at 80 to 280 K/ps, with its pressure corrected to DFT's, to 45% of their starting temperature, and then to 300 K in a few ps. VASP, in r²SCAN+rVV10 without spin, then relaxed each glass's atoms and volume at 0 K. Springs kept the hot anions from pairing. So fast a quench leaves more disorder than a real glass has, and the composition may really crystallise or unmix.", "cell": "Number 6 of 6. One cell's values scatter about the glass's.", "atoms_in_the_cell": {"Hf": 3, "O": 66, "Zr": 30}, "structure": {"method": "A learned potential's quench, last relaxed in r²SCAN+rVV10 by our DFT code.", "cubic_cell_side_angstrom": 10.756, "positions_angstrom": {"Hf": [[9.62, 2.02, 9.67], [6.0, 9.01, 1.25], [4.18, 9.26, 6.58]], "O": [[2.25, 0.35, 0.03], [1.97, 0.25, 3.91], [5.14, 8.31, 5.09], [8.35, 7.5, 4.72], [5.36, 10.17, 10.52], [10.67, 2.89, 3.16], [10.7, 9.04, 6.78], [1.8, 3.56, 4.97], [2.58, 7.91, 3.21], [4.36, 0.09, 7.92], [3.66, 7.35, 7.27], [4.67, 9.7, 2.67], [9.86, 8.74, 9.8], [0.33, 3.58, 9.42], [5.96, 4.01, 7.41], [4.63, 7.36, 1.11], [5.98, 1.89, 8.76], [2.04, 8.94, 9.2], [0.16, 6.22, 9.58], [2.62, 6.26, 10.26], [2.51, 2.11, 2.21], [10.0, 0.44, 4.0], [2.3, 9.66, 6.62], [6.41, 7.63, 2.85], [2.77, 5.07, 7.87], [5.36, 3.54, 0.21], [1.62, 1.25, 6.83], [7.68, 10.01, 4.45], [9.17, 7.47, 2.14], [0.46, 6.1, 4.62], [7.72, 9.91, 1.67], [9.27, 4.9, 3.41], [2.84, 3.88, 0.31], [10.36, 2.03, 0.81], [3.79, 5.7, 4.74], [8.29, 5.72, 9.28], [8.95, 2.95, 5.28], [6.69, 2.13, 5.79], [7.63, 2.38, 2.82], [3.84, 3.35, 6.35], [0.18, 0.29, 9.15], [4.95, 1.49, 1.66], [9.08, 5.41, 6.29], [4.55, 0.34, 5.38], [6.34, 6.41, 6.71], [0.64, 7.62, 0.87], [1.66, 5.27, 2.28], [8.3, 0.41, 9.35], [7.28, 4.84, 1.63], [0.02, 8.64, 4.24], [5.57, 5.65, 9.42], [4.53, 5.1, 2.36], [0.18, 3.74, 6.86], [10.68, 10.14, 1.73], [9.86, 0.62, 6.62], [4.52, 2.76, 3.78], [8.56, 3.29, 8.25], [8.13, 2.92, 10.73], [9.93, 5.11, 0.85], [7.5, 10.43, 6.94], [6.61, 4.83, 4.34], [2.99, 2.12, 8.89], [7.3, 7.89, 10.49], [5.87, 8.79, 7.86], [0.5, 6.45, 7.25], [8.43, 8.01, 7.43]], "Zr": [[4.33, 5.51, 0.31], [3.96, 0.66, 3.41], [10.57, 4.12, 4.84], [7.71, 6.1, 3.14], [10.11, 7.32, 5.84], [7.06, 8.57, 5.84], [2.03, 3.22, 7.29], [8.35, 1.0, 5.35], [6.32, 10.66, 8.95], [5.05, 1.89, 6.83], [3.52, 2.0, 0.3], [9.98, 4.95, 8.19], [0.84, 7.17, 2.89], [0.76, 9.49, 10.74], [2.99, 4.09, 3.51], [9.07, 3.46, 1.86], [4.43, 5.47, 6.66], [0.72, 10.51, 5.53], [0.66, 1.19, 2.47], [7.46, 4.16, 6.0], [1.11, 4.97, 0.22], [9.35, 9.88, 8.05], [4.42, 7.23, 3.3], [2.01, 7.0, 8.46], [2.25, 0.23, 8.49], [9.31, 7.02, 0.09], [6.83, 7.09, 8.65], [9.04, 9.45, 2.99], [5.94, 3.26, 2.33], [6.77, 3.76, 9.42]]}}, "density": {"method": "The volume that VASP's r²SCAN+rVV10 gave after the learned potential's quench.", "known_error": "It was 4% from the measured density (root mean square) in 45 oxide glasses and dense films.", "g_per_cm3": 5.78}, "thermal_conductivity": {"method": "Calculated by the harmonic theory of Allen and Feldman, in r²SCAN+rVV10 without spin, by our plane-wave PAW DFT code. That relaxed the cell's atoms again at its volume, to 0.003 eV/Å, and found its force constants by perturbation theory, at 500 eV and Γ. They were interpolated to 4×4×4 wavevectors, with the long-ranged forces of the Born charges. A mode's diffusivity sums its couplings to the others by the heat flux, and we gave that sum's delta function a Gaussian's standard deviation of 1.1 meV, which is four spacings of the lower half of the modes. The modes have Bose–Einstein statistics, and the structure is frozen at every temperature. Anharmonicity, the long free paths of sound waves, any electrons' heat and a film's interfaces are left out.", "known_error": "It usually reads low, and it failed its check on films. For about 55 bulk oxide glasses at room temperature, it gave a median 0.8 of the measured value, and 0.65 to 1.1 for eight in ten. About a quarter of those were measured as diffusivities, which we multiplied by our own heat capacities. For 19 oxide and nitride films the median was 0.8 too, but that range was 0.5 to 1.6, and it predicted the changes between one laboratory's films no better than assuming none. In–Zn and In–Ga–Zn oxides read 0.45 to 0.75, and no oxide of Hf or Zr could be checked. Other temperatures are nearly unchecked, and the cold values can be much lower still, as Si₃N₄'s was at 100 K.", "at_300_k_w_per_m_k": 0.984, "along_x_y_and_z_at_300_k_w_per_m_k": [1.01, 0.952, 0.99], "by_temperature_w_per_m_k": {"100 K": 0.464, "150 K": 0.667, "200 K": 0.813, "250 K": 0.914, "300 K": 0.984, "400 K": 1.07, "500 K": 1.12, "600 K": 1.15}}, "dielectric_response": {"method": "Perturbation theory in r²SCAN+rVV10 by our DFT code, on a shifted 2×2×2 mesh, with the ions' part from the harmonic modes at Γ. One soft mode can dominate that part in a cell.", "known_error": "These weren't themselves checked against measurements. In 356 oxide cells both constants were a median 2% above those of a method in VASP, whose static constant erred by about 25% against measured oxides. That one was 1.6 to 1.8 times too high for five of nine films with much La or Zr, and only 0.4 to 0.6 of the four highest measured constants, those of Nb₂O₅, SrTa₂O₆, LaLuO₃ and a bismuth borate.", "electronic_dielectric_constant": 4.65, "static_dielectric_constant": 24.0, "mean_born_charges_e": {"Hf": 5.29, "O": -2.58, "Zr": 5.15}}, "notes_on_the_results": {"remarks": ["2 of the 6 melts showed Bragg peaks at first, and ended amorphous only when cooled again, faster."]}, "run_times": ["r²SCAN+rVV10 relaxation, perturbation theory with a field and Allen–Feldman sums in our DFT code (99 atoms): 503 s on 16 vCPUs (AMD EPYC)."]}